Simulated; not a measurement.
{"formula": "Ca3Mg2Cu2Sb4", "space_group": "P-3m1", "property": "surface energy and band edges", "of": {"face": "(0 0 0 1)", "termination": "Mg, with Sb at 0.98 Å beneath it as cut"}, "method": {"name": "r²SCAN+rVV10 on a slab, with HSE06 for the band edges that are marked so", "program": "dft", "known_error": "In our tests on ten faces, ionisation energies were on average 0.4 eV off in HSE06 and 0.8 in r²SCAN, and up to 1.1 and 1.7 too low (MgO), and seven faces' affinities 0.3 and 0.4 eV off on average, and up to 0.9 and 1.2; the surface energy is untested."}, "notes": ["The cut breaks 11.4 Mg–Sb (2.92 Å) bonds per nm², besides 17.0 Mg–Mg (3.25 Å) contacts, for the two new faces together.", "The slab is bare and stoichiometric. A learned potential (PET-OMat) chose its cut and starting positions, from which r²SCAN+rVV10 relaxed it, with its middle held. A reconstruction may have been missed.", "The remaining notes are on the crystal's structure and ground state.", "With spin–orbit coupling a gap in r²SCAN+rVV10 is usually too narrow, so it needn't be nearer the real one than the gap without."], "caution": "The crystal's structure or ground state is in some doubt; see the notes after the results.", "values": {"surface_energy_J_per_m2": 0.71, "ionisation_energy_eV": 2.81, "electron_affinity_eV": 2.49, "ionisation_energy_hse06_eV": 2.91, "electron_affinity_hse06_eV": 2.29, "gap_at_face_eV": 0.32, "tensile_surface_stress_averaged_over_directions_N_per_m": 0.1, "outer_atoms_move_out_from_slab_middle_A": {"Mg": -0.19}}, "structure": {"cell": {"a": 4.508, "c": 15.697}, "sites": [["Ca", "1a", 0, 0, 0], ["Ca", "2c", 0, 0, 0.2564], ["Mg", "2d", "1/3", "2/3", 0.4381], ["Cu", "2d", "1/3", "2/3", 0.8702], ["Sb", "2d", "1/3", "2/3", 0.1278], ["Sb", "2d", "1/3", "2/3", 0.6244]], "relaxed_in": "r²SCAN+rVV10", "starting_structure": "a calculated one from the Alexandria database", "slab": {"atoms": 22, "thickness_A": 31.4, "surface_cell": {"a": 4.51, "b": 4.51, "gamma": 120.0}}}, "ground_state": {"method": "r²SCAN+rVV10", "program": "dft", "energy_above_hull_meV_per_atom": 13, "magnetic_order": "none"}, "notes_on_the_results": {"notes": ["The values leave out spin–orbit coupling, which takes the crystal's gap from 0.32 to 0.18 eV, and can move both band edges.", "The remaining notes are on the crystal's structure and ground state.", "In r²SCAN+rVV10, a gap as narrow as this crystal's is often half the real one, or less."]}, "run_times": {"this_property": ["The learned potential PET-OMat, first guess at the structure, which DFT may not use (11 atoms): 9 s on 4 vCPUs (Intel Xeon).", "The learned potential PET-OMat, screening and relaxations of candidate slabs, 3 runs (at most 128 atoms): from 72 s (1 face) to 5.1 min (14 faces) on 16 vCPUs, summing to 9.3 min.", "r²SCAN+rVV10 relaxation in a fixed cell (11 atoms, 25 k-points, cell with vacuum, 4 steps): 23 s on 4 vCPUs (Intel Xeon).", "r²SCAN+rVV10 relaxation in a fixed cell, 5 runs (cell with vacuum): from 12 s (22 atoms, 25 k-points, 2 steps) to 3.6 min (110 atoms, 6 k-points, 8 steps) on 16 vCPUs, summing to 8.7 min.", "r²SCAN+rVV10 single point, 5 runs (11 atoms): from 9 s (16 k-points, cell with vacuum) to 42 s (126 k-points) on 4 vCPUs (Intel Xeon), summing to 2.1 min.", "r²SCAN+rVV10 single point, 11 runs: from 12 s (22 atoms, 49 k-points, cell with vacuum) to 4.7 min (55 atoms, 48 k-points, cell with vacuum) on 16 vCPUs, summing to 17 min.", "r²SCAN+rVV10 single point with band energies, 3 runs (cell with vacuum): from 15 s (22 atoms, 49 k-points, bands at 12 k-points) to 9.6 min (110 atoms, 8 k-points, bands at 14 k-points) on 16 vCPUs, summing to 11 min.", "r²SCAN+rVV10 single point with band energies, 2 runs (11 atoms, bands at 1 k-point): 17 s (72 k-points) and 19 s (98 k-points) on 4 vCPUs (Intel Xeon).", "HSE06 single point (11 atoms, 72 k-points): 25 s on 16 vCPUs (AMD EPYC).", "HSE06 single point, 3 runs (cell with vacuum): from 14 s (11 atoms, 16 k-points) to 8.6 min (66 atoms, 4 k-points) on 16 vCPUs (Intel Xeon), summing to 12 min.", "Together these used 16 vCPU-hours.", "These runs were for 4 cuts of its faces together."]}}